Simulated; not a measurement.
{"formula": "Ba5In3Ga2Sn", "space_group": "P-6m2", "property": "orbital make-up of the electronic states", "method": {"name": "r²SCAN, with Löwdin's projections of the states", "program": "our DFT code", "known_error": "In our tests on 61 crystals, our DFT code and VASP agreed within 0.05 eV on a centre and 1 point on a share nine times in ten, but another choice of orbitals often changes a share by 10 to 60% of itself, and typically moves a centre by 0.1 eV, or by 0.3 for an early metal's d and 0.7 for a metal's p."}, "notes": ["Our DFT code projects the states on free atoms' orbitals, made orthogonal by Löwdin's method, and our own script averages over energy, so counts and shares are approximate.", "A shell's centre is the mean energy of the middle 80% of its filled states, over all its element's atoms, and its marks are the means around their 10% and 90% points. Its count includes its share of the bonds, so a formally empty shell has one too.", "Energies are from the Fermi level, and states are counted down to −17 eV. A shell may have gaps between its marks, so its centre is a mean and needn't be a level. Weight in a distant band can pull a mark far out, and the centre too.", "Densities of states are of both spins, and are converged to about 5%, except beside narrow peaks and in dips. Those at the Fermi level are averaged over about 0.1 eV, so beside a steep edge they take in its tail.", "The rest of the states lies in shells that aren't named, such as most elements' outer s, or in no orbital, as between the atoms. Most metals' empty p shells aren't projected on, so their neighbours' counts and shares take in part of that weight.", "The empty d shell of Ba is projected on for the shares, and not for the counts.", "The d shell of Ba is wide enough to take in part of the neighbours' states, so its weight at the Fermi level can be too high.", "These states are calculated without spin–orbit coupling, which would split Ba 5p, In 5p and Sn 5p."], "structure": {"cell": {"a": 6.219, "c": 11.279}, "sites": [["Ba", "1a", 0, 0, 0], ["Ba", "2h", "1/3", "2/3", 0.3221], ["Ba", "2i", "2/3", "1/3", 0.2008], ["In", "3k", 0.8285, 0.1715, 0.5], ["Ga", "2g", 0, 0, 0.3075], ["Sn", "1c", "1/3", "2/3", 0]], "relaxed_in": "r²SCAN", "starting_structure": "a calculated one from the Open Quantum Materials Database"}, "values": {"filled_shells": {"Ba 5p": {"electrons_per_atom": 6.0, "centre_eV": -14.19, "lower_mark_eV": -14.8, "upper_mark_eV": -13.8}, "In 5s": {"electrons_per_atom": 1.2, "centre_eV": -5.42, "lower_mark_eV": -8.4, "upper_mark_eV": -2.6}, "In 5p": {"electrons_per_atom": 2.4, "centre_eV": -2.63, "lower_mark_eV": -8.0, "upper_mark_eV": -0.5}, "Ga 4s": {"electrons_per_atom": 1.4, "centre_eV": -5.42, "lower_mark_eV": -8.3, "upper_mark_eV": -2.6}, "Ga 4p": {"electrons_per_atom": 2.7, "centre_eV": -1.67, "lower_mark_eV": -6.3, "upper_mark_eV": -0.3}, "Sn 5s": {"electrons_per_atom": 1.7, "centre_eV": -6.22, "lower_mark_eV": -6.4, "upper_mark_eV": -6.0}, "Sn 5p": {"electrons_per_atom": 4.2, "centre_eV": -0.85, "lower_mark_eV": -1.5, "upper_mark_eV": -0.3}}, "states_at_the_fermi_level_per_eV_per_atom": 0.28, "mean_states_per_eV_per_atom_in_ranges_from_the_fermi_level": {"−1.5 to 0 eV": 0.8, "−0.3 to 0 eV": 0.52, "0 to 0.3 eV": 0.23, "0 to 1.5 eV": 0.54}, "shares_at_the_fermi_level_percent": {"Ba 5d": 39, "Ga 4p": 22, "In 5p": 19, "Sn 5p": 11, "In 5s": 2, "Ga 4s": 1, "the rest": 6}, "states_at_the_fermi_level_per_eV_per_atom_of_its_element": {"Ba 5d": 0.24, "In 5s": 0.017, "In 5p": 0.2, "Ga 4s": 0.022, "Ga 4p": 0.35, "Sn 5s": 0.003, "Sn 5p": 0.33}}, "ground_state": {"method": "r²SCAN", "program": "our DFT code", "energy_above_hull_meV_per_atom": 35, "magnetic_order": "none"}, "notes_on_the_results": {"notes": ["Within 1.5 eV of the Fermi level the density of states, per eV and atom and averaged over about 0.1 eV, is highest (1.04) at −0.90 eV. It stays above half of that from −1.53 to −0.12 eV, which reaches beyond those 1.5 eV. Within 1.5 eV of the Fermi level it is lowest (0.19) at +0.40 eV."]}, "run_times": {"this_property": ["Our DFT code, r²SCAN single point with density of states, 2 runs (11 atoms, 196 k-points, 864-point k-mesh for the density of states): 40 to 50 s each on 16 vCPUs (AMD EPYC).", "Of these, the runs added for the analysis of the shells (methods run: r²SCAN) used 11 vCPU-minutes.", "Of these, the runs added for the analysis of the Fermi level (methods run: r²SCAN) used 13 vCPU-minutes.", "A calculation may also rest on runs that weren't added for it."]}}